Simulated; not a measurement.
{"formula": "MgInCrO4", "space_group": "P4_122", "property": "dielectric response", "method": {"name": "r²SCAN+U (U = 1 eV on Cr) finite displacements for the vibrations and the Born charges, by forces and Berry phases, and HSE06 perturbation theory for the electronic permittivity, at 0 K, in its magnetic order", "program": "dft", "known_error": "In our tests of this method on magnetic insulators in which HSE06 gave a value, most of them with a U, the electronic permittivity was typically 5% from the measured one (12 crystals, whose mean errors reached 10%), and the static one typically 7% (15, many measured at room temperature, whose mean errors reached 21%)."}, "notes": ["Perturbation theory here doesn't take r²SCAN with spin, so the electronic permittivity is HSE06's, on the same structure.", "The indices and the reflectance, at normal incidence, hold well below the gap and above the vibrations, and the polarisability is by Clausius and Mossotti's relation. A single permittivity is a mean over directions, and the single index and the reflectance follow from the mean electronic permittivity. The principal indices are listed lowest first, and the birefringence is their spread.", "Tensors have x along a and y in the plane of a and b, and a Born tensor is that of the atom at its site's listed position, with a row for each direction of the field. An element's sites are numbered in the structure's order.", "The listed frequencies are harmonic, at Γ and transverse, with each degenerate set given once. Stability away from Γ wasn't calculated.", "The static permittivity is for a cell that keeps its shape, so it leaves out any part from a piezoelectric strain.", "The remaining notes are on the crystal's structure and ground state.", "In our tests on oxides, the gap in r²SCAN with a U missed measured ones by 0.5 eV on average, and was about as often too wide as too narrow.", "r²SCAN+U can choose the wrong magnetic order, or give one to a crystal that really has none."], "structure": {"cell": {"a": 6.083, "c": 8.568}, "sites": [["Mg", "4a", 0, 0.2488, 0], ["In", "4c", 0.2505, 0.2505, 0.375], ["Cr", "4b", 0.5, 0.2495, 0], ["O", "8d", 0.0292, 0.259, 0.7579], ["O", "8d", 0.2583, 0.4753, 0.983]], "relaxed_in": "r²SCAN+U (U = 1 eV on Cr)", "starting_structure": "a calculated one from the Open Quantum Materials Database"}, "values": {"static_permittivity": 9.55, "electronic_permittivity": 3.98, "ionic_permittivity": 5.58, "refractive_index": 1.99, "principal_refractive_indices": [1.99, 1.996, 1.996], "birefringence": 0.006, "reflectance_below_the_gap": 0.11, "electronic_polarisability_Å3_per_formula_unit": 9.42, "static_permittivity_tensor": [[9.5, 0, 0], [0, 9.5, 0], [0, 0, 9.66]], "electronic_permittivity_tensor": [[3.98, 0, 0], [0, 3.98, 0], [0, 0, 3.96]], "born_charges_e": [{"site": "Mg", "mean": 2.08, "tensor": [[2.33, 0, -0.11], [0, 1.83, 0], [-0.11, 0, 2.08]]}, {"site": "In", "mean": 3.16, "tensor": [[3.18, -0.04, 0.19], [-0.04, 3.18, -0.19], [-0.13, 0.13, 3.14]]}, {"site": "Cr", "mean": 3.05, "tensor": [[2.99, 0, 0.41], [0, 3.1, 0], [0.33, 0, 3.06]]}, {"site": "O1", "mean": -2.07, "tensor": [[-2.51, -0.47, -0.28], [-0.44, -1.99, 0], [-0.24, 0, -1.71]]}, {"site": "O2", "mean": -2.08, "tensor": [[-1.77, 0.41, -0.05], [0.42, -2.04, -0.14], [-0.06, -0.21, -2.42]]}], "infrared_active_frequencies_cm-1": [120, 149, 156, 165, 172, 184, 215, 268, 270, 277, 321, 335, 376, 381, 387, 403, 408, 414, 436, 439, 440, 446, 462, 493, 526, 585, 596, 599, 604, 662, 686], "permittivity_that_each_adds": [0.0, 0.0, 0.01, 0.36, 0.88, 0.14, 0.0, 0.01, 0.0, 0.04, 0.0, 0.04, 0.01, 0.02, 0.01, 0.03, 0.19, 0.45, 0.91, 0.15, 0.32, 0.46, 0.43, 0.05, 0.26, 0.05, 0.24, 0.45, 0.02, 0.0, 0.02], "other_optical_frequencies_cm-1": [116, 119, 119, 147, 184, 218, 281, 297, 299, 320, 321, 345, 359, 388, 397, 423, 436, 447, 469, 472, 474, 493, 526, 532, 587, 590, 597, 621, 675, 706], "highest_polar_longitudinal_frequency_cm-1": 727}, "ground_state": {"method": "r²SCAN+U", "program": "dft", "energy_above_hull_meV_per_atom": 24, "magnetic_order": "antiferromagnetic"}, "notes_on_the_results": {"notes": ["Of the 5.58 that the ions add to the mean permittivity, 0.91 comes from the vibration at 436 cm⁻¹ (kinetic energy 69% O, 19% Cr and 12% Mg), 0.88 from that at 172 cm⁻¹ (42% In, 25% O and 23% Cr) and 0.46 from that at 446 cm⁻¹ (76% O and 18% Cr). The lowest vibration that adds 0.1 or more is at 165 cm⁻¹ (36% In, 32% Cr and 25% O), and adds 0.36. The polar vibrations' mean frequency, weighted by what each adds and taken over inverse squares, is 287 cm⁻¹.", "The lowest optical vibration's kinetic energy is 72% In, 12% O and 11% Cr, and the highest one's 100% O.", "For comparison, the crystal was relaxed again and calculated wholly in PBEsol, with a U of 2.8 eV on Cr. Its volume there is 0.2% smaller. Its gap on the k-mesh is then 1.75 eV. That gives a mean electronic permittivity of 4.75 and a static one of 10.3, with the lowest vibration at 111 cm⁻¹. That relaxation, and any run in PBEsol with phonons or Berry phases, count in this record's times, but not in its values."]}, "run_times": {"this_property": ["r²SCAN+U finite-difference Γ-point phonons with their ground state (56 atoms, 36 k-points, spin-polarised): 20 min on 16 vCPUs (Intel Xeon).", "r²SCAN+U single point with Berry-phase polarisation, 22 runs (56 atoms, 4×4×4 k-mesh, spin-polarised): 90 s to 3.9 min each on 16 vCPUs, summing to 53 min.", "HSE06 single point (56 atoms, 8 k-points, spin-polarised): 1.9 min on 16 vCPUs (Intel Xeon).", "HSE06 DFPT permittivity and Born charges with their ground state (56 atoms, 8 k-points, further k-points of its own for the field's response, spin-polarised): 13 min on 32 vCPUs (AMD EPYC).", "PBEsol+U single point, 2 runs (56 atoms, spin-polarised): 15 s (3×3×3 k-mesh) and 27 s (54 k-points) on 16 vCPUs (AMD EPYC).", "PBEsol+U relaxation (56 atoms, 3×3×3 k-mesh, spin-polarised, 5 steps): 20 s on 16 vCPUs (AMD EPYC).", "PBEsol+U single point with band energies, 2 runs (56 atoms, 54 k-points, spin-polarised): 67 s (bands at 24 k-points) and 85 s (bands at 53 k-points) on 16 vCPUs (AMD EPYC).", "PBEsol+U DFPT Γ-point phonons, permittivity and Born charges with their ground state (56 atoms, 36 k-points, further k-points of its own for the field's response, spin-polarised): 12 min on 16 vCPUs (AMD EPYC).", "Together these used 31 vCPU-hours."]}}